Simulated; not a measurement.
{"formula": "SmMo6S8", "space_group": "R-3", "property": "surface energy and work function", "of": {"face": "(1 0 -1 1)", "termination": "half a plane of Sm, with S at 0.82 Å beneath it as cut"}, "method": {"name": "r²SCAN on a slab", "program": "our DFT code"}, "notes": ["The cut leaves half of one plane on each side, and a face that ends in a whole plane can have very different values.", "The cut breaks 9.4 Sm–S (2.76 to 3.02 Å), 4.7 Mo–S (2.60 Å) and 2.4 Mo–Mo (3.24 Å) bonds per nm², for the two new faces together.", "The slab is bare and stoichiometric. A learned potential (PET-OMat) chose its cut and starting positions, from which r²SCAN relaxed it.", "The remaining notes are on the crystal's structure and ground state.", "Sm is calculated as trivalent, with its 4f electrons held in the core, so their moment and levels are left out. Its PAW file is pslibrary's, regenerated with an added f projector that was set by agreement with VASP."], "caution": "Some of these results are doubtful; see the notes after them.", "values": {"surface_energy_J_per_m2": null, "work_function_eV": null}, "structure": {"cell": {"a": 9.147, "c": 11.426}, "sites": [["Sm", "3a", 0, 0, 0], ["Mo", "18f", 0.0168, 0.1749, 0.4033], ["S", "6c", 0, 0, 0.2412], ["S", "18f", 0.0001, 0.6232, 0.7492]], "relaxed_in": "r²SCAN", "starting_structure": "a calculated one from the Materials Project", "slab": {"atoms": 60, "thickness_A": 13.0, "surface_cell": {"a": 9.15, "b": 9.27, "gamma": 90.0}}}, "ground_state": {"method": "r²SCAN", "program": "our DFT code", "energy_above_hull_meV_per_atom": 0, "magnetic_order_without_4f_moments": "none"}, "notes_on_the_results": {"notes": ["More than 3.5 Å below the face, neighbouring atoms move 0.5 Å against each other as the slab relaxes, so it may no longer be a piece of this crystal. So its figures are unreliable, and none is given as a value.", "The remaining notes are on the crystal's structure and ground state.", "The ground state's Fermi level lies about 0.2 eV below a gap of about 1.0 eV, with 1 hole between them for every 15 atoms."], "on_the_method": {"known_error": "None applies, since it gives no value."}}, "run_times": {"this_property": ["The learned potential PET-OMat, first guess at the structure, which DFT may not use (15 atoms): 15 s on 4 vCPUs (Intel Xeon).", "The learned potential PET-OMat, screening and relaxations of candidate slabs, 3 runs (at most 112 atoms): from 66 s (1 face) to 4.7 min (15 faces) on 16 vCPUs (AMD EPYC), summing to 6.9 min.", "Our DFT code, r²SCAN relaxation in a fixed cell, 3 runs (cell with vacuum): from 5 s (45 atoms, 24 k-points, 6 steps) to 9 s (60 atoms, 16 k-points, 13 steps) on one H100 GPU, summing to 19 s.", "Our DFT code, r²SCAN single point, 2 runs (cell with vacuum): 47 s (45 atoms, 54 k-points) and 1.8 min (60 atoms, 36 k-points) on 16 vCPUs (AMD EPYC).", "Our DFT code, r²SCAN single point, 4 runs: from 4 s (15 atoms, 756 k-points) to 5 s (30 atoms, 360 k-points) on one H100 GPU, summing to 18 s.", "Together these used 2.5 vCPU-hours and 37 s of an H100.", "These runs were for 3 cuts of its faces together."]}}